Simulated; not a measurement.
{"material": "amorphous SiO₂/largely crystalline HfO₂ with an oxide layer of 50% Lu and 50% Nb, at 3.6×10¹⁴ cations/cm²", "family": "thinner and thicker dipole layers between amorphous silica and largely crystalline hafnia", "design": {"dopant": "Lu", "codopant": "Nb", "share": 50, "cations": 4}, "added_cations_1e14_per_cm2": {"Lu": 1.81, "Nb": 1.81}, "method": "Learned potentials made this structure. NEP89 quenched the two films, and PET-MAD relaxed them, and then, with every mass set to 25 u, melted the middle of the stack at 5000 K, held it at 3200 K for 4.5 ps, cooled it to 1400 K in 9 ps and then to 100 K, and relaxed it. r²SCAN at 500 eV (PAW, Γ point, dipole correction) then relaxed it for up to 12 steps, towards 0.12 eV/Å. Atoms tagged 0 stayed where the potentials put them, and those tagged 2 moved as one body. The undoped stacks' and crystalline oxides' values were calculated beforehand in the DFT code, with the same PAW files. A threshold shift is the vacuum step of a blank, which is the same stack with a layer of HfO₂, less this stack's. The blank's layer has as many cations as this one. What HSE06 adds to the blank is taken from a blank with eight. No cell was tested for whether bonds still join the silica to the hafnia.", "check_against_measurements": "At this dose the method failed its check. With La, Al and Y, mean shifts from the blank were 0.165 V off, where predicting no shift gives 0.166, though the three came out in the measured order. From the stack with no layer, which wasn't the check's zero, they were 0.05 V off. The measured values were interpolated or scaled from other doses, and the other elements and quantities are unchecked at this one. No measured shift was compared for Lu. No measured shift was compared for Nb.", "limits": "There is no silicon channel, gate metal or fixed charge, and the layer was put at the interface by hand. The potentials have no explicit long-range electrostatics. PET-MAD's energies favour large dipoles more than r²SCAN's do, so it probably exaggerates differences between layers. The slab's free faces can set its gap. The melt's height is fixed by an assumed volume for each oxide, which the added thickness mostly repeats.", "note": "This is one small glass. Its step scatters from glass to glass by 0.6 to 1.2 V, depending on the layer, so only the mean of many is a prediction. A state's shares are as the DFT code divides it among the atoms, and another division would give other shares.", "zero_of_the_shifts": "The blank only adds HfO₂ to HfO₂, which should shift nothing, yet its vacuum step lies 0.21 ± 0.05 V from that of the stack with no layer, for an unknown cause. So the zero of these shifts is unsure by about that much, and those from the blank were mostly more negative than the measured ones. This layer's mean shift is negative from the blank and positive from the stack with no layer, so the calculation doesn't show which way it moves a threshold.", "threshold_shift_of_all_cells_V": {"mean": -0.045, "standard_error": 0.076, "cells": 127, "mean_from_the_stack_with_no_layer": 0.175}, "r2SCAN": {"vacuum_step_hafnia_less_silica_eV": -0.938, "slab_gap_eV": 3.376, "highest_filled_state_shares": {"O": 0.96, "Si": 0.0, "Hf": 0.04, "Nb": 0.0, "Lu": 0.0}, "lowest_empty_state_shares": {"O": 0.33, "Si": 0.0, "Hf": 0.09, "Nb": 0.58, "Lu": 0.0}, "threshold_shift_V": 0.424, "largest_force_left_eV_per_angstrom": 0.069, "dopants": {"Lu": {"effective_coordination_number": 4.29, "oxygen_bond_angstrom": 2.143, "share_of_its_oxygens_on_Si": 0.67, "share_of_its_oxygens_on_Hf": 0.44}, "Nb": {"effective_coordination_number": 4.3, "oxygen_bond_angstrom": 1.903, "share_of_its_oxygens_on_Si": 0.11, "share_of_its_oxygens_on_Hf": 0.89}}, "Si_O_Si_bridges": 41, "oxygens_on_one_Si": 14, "O_O_bonds": 0}, "structure_from_the_learned_potentials": {"cell_angstrom": [10.5, 10.5, 28.0], "elements": "O O O Si O O Si O O Si Si Si O O Si Si O Si O Si O Si Si Si O O Si O Si O O O Si Si O O Si O O Si O O Si O O O O O O O O O O Si O Si Si O O Si O O O O O O O O Si O O O O Hf Hf O O O O O O O O Hf Hf O O Hf O O O Hf O O O O Hf Hf O O O O Hf O Hf O O O Hf O Hf Hf O O O O O Hf Hf Hf O O O Hf Hf O O Hf O Hf O O O Hf O Hf O O O O Hf O Hf O O O O O O O Nb Lu O Nb Lu O", "tags": "011011110011110001000010000011011101011110111101000011001110011110001010212112212221211212111111112222111222212212111221122122111222221121122211111111111111", "positions_angstrom": [[9.99, 1.163, 5.367], [6.886, 1.34, 10.735], [6.729, 7.519, 12.19], [6.334, 0.602, 7.157], [0.013, 8.523, 9.302], [4.306, 6.594, 17.256], [5.626, 5.708, 17.044], [1.152, 6.691, 12.369], [8.33, 4.993, 7.859], [7.31, 4.896, 9.123], [0.174, 1.619, 9.217], [4.299, 8.847, 9.787], [7.935, 9.381, 10.675], [0.776, 2.667, 10.251], [10.016, 8.405, 7.747], [2.273, 7.023, 6.977], [2.165, 5.665, 6.079], [8.221, 8.261, 11.796], [5.89, 4.426, 8.443], [10.462, 2.546, 6.156], [2.137, 4.033, 8.148], [7.879, 7.685, 5.934], [4.063, 4.012, 11.609], [8.198, 4.75, 6.242], [9.816, 9.944, 7.247], [5.176, 10.099, 6.605], [4.969, 8.501, 6.827], [7.59, 0.715, 6.138], [8.587, 3.73, 11.834], [9.238, 7.118, 11.28], [8.616, 7.689, 7.371], [3.209, 3.9, 12.981], [0.023, 6.123, 11.37], [1.913, 10.09, 12.769], [2.608, 6.528, 8.502], [7.992, 4.006, 10.31], [9.007, 10.452, 5.922], [10.301, 7.388, 14.966], [3.083, 4.607, 10.458], [7.813, 0.317, 9.893], [5.238, 5.185, 11.702], [3.49, 7.952, 6.382], [5.859, 6.56, 11.111], [0.958, 9.573, 11.528], [9.227, 0.997, 9.65], [5.648, 0.451, 12.82], [8.546, 9.016, 5.17], [9.951, 4.737, 12.019], [6.987, 0.029, 8.522], [0.841, 7.789, 7.026], [8.214, 6.169, 5.4], [1.482, 3.083, 5.795], [4.681, 7.675, 10.892], [5.399, 1.036, 11.291], [6.249, 7.796, 6.089], [5.566, 3.624, 7.044], [2.117, 5.183, 9.297], [6.846, 6.289, 9.865], [1.21, 0.368, 9.171], [2.477, 4.132, 6.563], [10.492, 2.224, 7.739], [7.537, 4.183, 12.968], [4.823, 10.32, 10.317], [2.703, 8.887, 9.63], [3.714, 7.393, 14.172], [5.664, 2.043, 7.357], [4.088, 3.887, 6.416], [4.992, 8.235, 8.416], [1.217, 9.454, 9.926], [6.736, 4.058, 5.996], [0.701, 5.668, 9.964], [9.41, 3.754, 5.813], [3.496, 0.424, 20.816], [5.862, 0.953, 14.829], [2.084, 5.68, 21.301], [6.765, 6.862, 17.301], [8.516, 8.57, 16.783], [8.705, 2.182, 22.781], [8.707, 9.178, 22.782], [2.39, 5.657, 19.119], [0.969, 0.431, 21.016], [6.22, 3.932, 21.016], [0.647, 9.181, 22.828], [4.891, 8.746, 13.439], [10.001, 0.43, 22.408], [7.651, 4.124, 17.063], [2.011, 7.845, 16.708], [2.085, 9.18, 21.302], [9.759, 4.336, 15.308], [8.706, 5.682, 22.783], [2.257, 9.221, 19.219], [8.772, 3.951, 18.72], [1.572, 9.285, 14.205], [7.507, 2.404, 19.003], [4.305, 9.297, 17.64], [7.206, 2.392, 15.238], [6.317, 9.08, 17.172], [6.29, 2.543, 17.387], [8.748, 7.425, 20.824], [3.455, 9.178, 22.774], [8.749, 0.426, 20.825], [0.646, 2.181, 22.829], [2.987, 7.488, 18.44], [4.613, 2.005, 18.43], [3.35, 3.788, 18.682], [6.221, 0.433, 21.016], [3.495, 3.928, 20.818], [0.967, 3.93, 21.013], [4.748, 7.43, 22.403], [10.448, 3.415, 17.776], [7.336, 9.182, 21.309], [2.083, 2.182, 21.301], [6.413, 0.53, 16.835], [5.894, 2.181, 22.829], [2.179, 0.547, 17.005], [7.728, 5.627, 19.268], [4.28, 10.055, 14.896], [4.748, 0.43, 22.402], [10.001, 3.93, 22.407], [7.729, 4.336, 14.938], [2.208, 2.204, 19.228], [0.97, 7.43, 21.015], [6.222, 7.432, 21.018], [1.661, 7.103, 14.207], [4.748, 3.93, 22.402], [5.895, 5.68, 22.83], [3.396, 9.532, 12.422], [2.68, 9.563, 15.951], [8.665, 8.899, 13.205], [7.335, 2.182, 21.308], [3.453, 2.179, 22.772], [3.455, 5.682, 22.773], [0.648, 5.679, 22.828], [10.0, 7.43, 22.407], [4.654, 2.306, 15.546], [8.44, 7.314, 18.542], [3.497, 7.426, 20.817], [2.409, 3.955, 16.929], [9.955, 6.005, 17.733], [8.746, 3.929, 20.825], [7.336, 5.681, 21.31], [5.895, 9.183, 22.829], [3.217, 0.515, 18.695], [6.536, 9.018, 15.002], [9.303, 2.366, 12.238], [1.756, 1.143, 13.02], [5.651, 5.027, 15.535], [7.242, 8.909, 18.995], [4.626, 2.487, 11.275], [5.267, 4.389, 17.998], [8.566, 8.001, 14.935], [3.653, 4.141, 15.076], [7.8, 6.406, 14.72], [0.481, 4.787, 16.618], [0.846, 2.838, 12.258], [1.733, 5.335, 15.076]]}, "structure_after_r2SCAN": {"cell_angstrom": [10.5, 10.5, 28.0], "elements": "O O O Si O O Si O O Si Si Si O O Si Si O Si O Si O Si Si Si O O Si O Si O O O Si Si O O Si O O Si O O Si O O O O O O O O O O Si O Si Si O O Si O O O O O O O O Si O O O O Hf Hf O O O O O O O O Hf Hf O O Hf O O O Hf O O O O Hf Hf O O O O Hf O Hf O O O Hf O Hf Hf O O O O O Hf Hf Hf O O O Hf Hf O O Hf O Hf O O O Hf O Hf O O O O Hf O Hf O O O O O O O Nb Lu O Nb Lu O", "tags": "011011110011110001000010000011011101011110111101000011001110011110001010212112212221211212111111112222111222212212111221122122111222221121122211111111111111", "positions_angstrom": [[9.99, 1.163, 5.367], [6.847, 1.338, 10.713], [6.691, 7.48, 12.145], [6.334, 0.602, 7.157], [-0.019, 8.512, 9.295], [3.954, 6.428, 17.05], [5.327, 5.619, 16.886], [1.072, 6.688, 12.279], [8.33, 4.993, 7.859], [7.31, 4.896, 9.123], [0.165, 1.607, 9.21], [4.252, 8.849, 9.757], [7.883, 9.377, 10.654], [0.773, 2.649, 10.248], [10.016, 8.405, 7.747], [2.273, 7.023, 6.977], [2.165, 5.665, 6.079], [8.166, 8.24, 11.75], [5.89, 4.426, 8.443], [10.462, 2.546, 6.156], [2.137, 4.033, 8.148], [7.879, 7.685, 5.934], [4.011, 4.009, 11.542], [8.198, 4.75, 6.242], [9.816, 9.944, 7.247], [5.176, 10.099, 6.605], [4.969, 8.501, 6.827], [7.59, 0.715, 6.138], [8.549, 3.688, 11.787], [9.167, 7.1, 11.2], [8.616, 7.689, 7.371], [3.126, 3.852, 12.888], [-0.056, 6.105, 11.296], [1.796, 10.049, 12.709], [2.608, 6.528, 8.502], [7.987, 3.967, 10.259], [9.007, 10.452, 5.922], [10.096, 7.257, 14.903], [3.024, 4.649, 10.44], [7.8, 0.319, 9.892], [5.174, 5.188, 11.662], [3.49, 7.952, 6.382], [5.819, 6.548, 11.07], [0.84, 9.599, 11.461], [9.221, 0.987, 9.654], [5.504, 0.407, 12.707], [8.546, 9.016, 5.17], [9.875, 4.732, 11.973], [6.987, 0.029, 8.522], [0.841, 7.789, 7.026], [8.214, 6.169, 5.4], [1.482, 3.083, 5.795], [4.65, 7.692, 10.884], [5.335, 1.039, 11.201], [6.249, 7.796, 6.089], [5.566, 3.624, 7.044], [2.065, 5.194, 9.272], [6.82, 6.284, 9.842], [1.203, 0.362, 9.123], [2.477, 4.132, 6.563], [10.492, 2.224, 7.739], [7.421, 4.109, 12.849], [4.75, 10.345, 10.219], [2.659, 8.864, 9.6], [3.532, 7.334, 14.109], [5.664, 2.043, 7.357], [4.088, 3.887, 6.416], [4.992, 8.235, 8.416], [1.181, 9.455, 9.886], [6.736, 4.058, 5.996], [0.622, 5.649, 9.888], [9.41, 3.754, 5.813], [3.138, 0.307, 20.629], [5.62, 0.9, 14.697], [1.725, 5.564, 21.114], [6.429, 6.785, 17.173], [8.246, 8.471, 16.688], [8.346, 2.066, 22.594], [8.348, 9.061, 22.595], [2.042, 5.539, 18.927], [0.61, 0.315, 20.829], [5.861, 3.816, 20.829], [0.288, 9.065, 22.641], [4.735, 8.638, 13.338], [9.642, 0.314, 22.221], [7.374, 4.03, 16.92], [1.747, 7.721, 16.502], [1.726, 9.064, 21.114], [9.513, 4.263, 15.178], [8.347, 5.566, 22.596], [1.924, 9.103, 19.018], [8.487, 3.87, 18.557], [1.384, 9.211, 14.092], [7.209, 2.316, 18.847], [4.026, 9.154, 17.488], [6.953, 2.325, 15.111], [6.064, 9.0, 17.017], [6.004, 2.455, 17.243], [8.389, 7.309, 20.636], [3.096, 9.062, 22.587], [8.39, 0.31, 20.638], [0.287, 2.065, 22.642], [2.672, 7.362, 18.262], [4.308, 1.904, 18.277], [3.05, 3.658, 18.521], [5.862, 0.317, 20.828], [3.136, 3.811, 20.631], [0.608, 3.814, 20.826], [4.389, 7.314, 22.216], [10.164, 3.32, 17.604], [6.978, 9.065, 21.122], [1.724, 2.065, 21.113], [6.13, 0.444, 16.694], [5.535, 2.064, 22.642], [1.946, 0.453, 16.81], [7.376, 5.51, 19.094], [4.094, 9.976, 14.771], [4.389, 0.313, 22.214], [9.642, 3.814, 22.22], [7.493, 4.263, 14.817], [1.887, 2.085, 19.04], [0.611, 7.314, 20.828], [5.862, 7.316, 20.83], [1.469, 7.023, 14.164], [4.389, 3.814, 22.215], [5.536, 5.564, 22.643], [3.263, 9.478, 12.332], [2.504, 9.458, 15.818], [8.6, 8.861, 13.168], [6.976, 2.065, 21.12], [3.094, 2.062, 22.584], [3.096, 5.566, 22.586], [0.289, 5.563, 22.64], [9.641, 7.313, 22.22], [4.405, 2.242, 15.424], [8.128, 7.197, 18.415], [3.138, 7.31, 20.629], [2.109, 3.847, 16.781], [9.637, 5.889, 17.635], [8.386, 3.813, 20.638], [6.977, 5.565, 21.122], [5.536, 9.066, 22.642], [2.911, 0.411, 18.527], [6.338, 8.904, 14.856], [9.276, 2.343, 12.218], [1.692, 1.104, 13.007], [5.426, 4.948, 15.379], [6.92, 8.809, 18.854], [4.579, 2.501, 11.177], [4.965, 4.285, 17.821], [8.371, 7.909, 14.852], [3.424, 4.083, 14.996], [7.581, 6.326, 14.637], [0.223, 4.703, 16.493], [0.822, 2.83, 12.262], [1.475, 5.192, 14.887]]}, "run_times": ["melt and quench of 2 cells with the learned potential PET-MAD, 64 runs (156 atoms): 2,317 to 8,830 s each on 4 vCPUs (AMD EPYC, Intel Xeon).", "r²SCAN relaxation, 128 runs (156 atoms): 82 to 700 s each on 16 vCPUs (AMD EPYC, Intel Xeon).", "HSE06 single point, 4 runs (156 atoms): 394 to 645 s each on 16 vCPUs (AMD EPYC, Intel Xeon)."]}